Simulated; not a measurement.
{"subject": "Segregation of Ni in place of Al to the Σ5 (310)[001] symmetric tilt boundary of IrAl (CsCl type)", "series": ["Guests in place of Al at the Σ5 (310)[001] symmetric tilt boundary of IrAl (CsCl type), in which the guest changes", "Ni in place of Al at the grain boundaries of IrAl (CsCl type), in which the boundary changes"], "method": "Plane-wave PAW r²SCAN, at a cutoff of 570 eV, with no spin–orbit coupling, zero-point energy or entropy. The periodic cell has 156 sites and one guest for every 0.85 nm² of the boundary, 9.0 Å from its images. Its size is fixed, and its second boundary, whose atoms are held, is 12.8 Å away. The learned potential PET-MAD proposed forms at the boundary from 33 starts. r²SCAN relaxed 4 of those forms, mostly the likeliest to be lowest. The perfect crystal, in a cell of 128 sites, was searched likewise. Throughout, the perfect crystal included, the guest replaces one Al atom. It may prefer another sort of site, which isn't compared here. A guest beside a vacancy wasn't tried, and a large one may lie lower there. Relaxations ran to 0.015 eV/Å, looser than the program's default, on 4 k-points with a Gaussian smearing of 0.25 eV. Each energy is a single point on 26 k-points, at a smearing of 0.15 eV, with a search for lower electronic states, extrapolated to no smearing. In those the program solves a few k-points and interpolates to the rest, which isn't its default, and the search's trials take a coarser mesh. The other cells' meshes are about as dense. The other methods are such single points on r²SCAN's lowest structures, scaled to their own volume of IrAl: PBEsol (360 eV, lengths × 0.9984) and RPBE (360 eV, lengths × 1.0128). Neighbours are an element's atoms up to 1.25 times as far as its nearest. A segregation energy is a form's energy less that of the guest's lowest form in the perfect crystal, so a negative one means that the boundary binds it. Whether the guest would dissolve or precipitate isn't tested.", "known_errors": "In our tests on 6 cases in conducting compounds, twice the area moved the lowest segregation energy by 0.03 eV on average (3% of the mean size, and at most 0.05 eV), and the change in the work of separation by 0.02 eV on average (2% of the mean size, and at most 0.03 eV). Harder searches on other potentials found a form over 0.05 eV lower, in the bulk or at the boundary, in 1 of 20 random cases, and on the faces in 1 of 20. The wider cells were of NiAl, RuAl and TiN, the searches were in those, ZrN and TaN, and neither had a silicide or an antisite. Perfect IrAl is barely stable against vacancies, and in r²SCAN slightly unstable. ", "lab_check": "Too few measurements could be compared to pass or fail our segregation energies in conducting compounds. Against the only one, a loosely measured free energy in NiAl, r²SCAN bound the guest too strongly, by 438% of the measured size.", "clean_boundary": {"method": "r²SCAN", "crystal": "CsCl type", "sigma": 5, "disorientation_deg": 36.87, "energy_J_m2": 1.369, "excess_volume_A": 0.5, "work_of_separation_J_m2": 3.67, "roomiest_hole_radius_A": 2.25, "roomiest_hole_radius_in_the_bulk_A": 1.67, "repeat_in_coincidence_cells": 1, "found_by": "A search of 1,011 trials on interatomic potentials, ranked by the learned PET-MAD, varied the grains' slide, the boundary's number of atoms and its repeat, at the crystal's composition. r²SCAN relaxed the lowest candidates, and this is the lowest of those that ended soundly, or the simplest that ties with it."}, "in_the_perfect_crystal": [{"form": "in place of Al", "r²SCAN": {"site_without_the_guest": {"neighbours": "8 Ir at a mean 2.59 Å and 6 Al at a mean 2.99 Å", "Voronoi_volume_A3": 13.4}, "guest_to_neighbours_A": {"Ir": [2.61, 2.61, 2.61, 2.61, 2.61, 2.61, 2.61, 2.61], "Al": [2.95, 2.95, 2.95, 2.95, 2.95, 2.95]}, "guest_Voronoi_volume_A3": 13.5, "largest_move_of_the_host_A": 0.04, "guest_Bader_charge_e": 0.29, "guest_Hirshfeld_moment_muB": 0.75}, "PBEsol": {"guest_Hirshfeld_moment_muB": 0.0}, "RPBE": {"guest_Hirshfeld_moment_muB": 0.01}}], "at_the_boundary": [{"form": "in place of Al, 1.3 Å from the plane", "such_places_per_nm2": 7.06, "r²SCAN": {"site_without_the_guest": {"neighbours": "6 Ir at a mean 2.57 Å and 6 Al at a mean 2.92 Å", "Voronoi_volume_A3": 14.5}, "guest_to_neighbours_A": {"Al": [2.3], "Ir": [2.6, 2.6, 2.62, 2.62, 2.7, 2.7]}, "guest_Voronoi_volume_A3": 14.3, "largest_move_of_the_host_A": 0.16, "guest_Bader_charge_e": -0.14, "guest_Hirshfeld_moment_muB": 0.5, "segregation_energy_eV": -0.28}, "PBEsol": {"guest_Hirshfeld_moment_muB": 0.0}, "RPBE": {"guest_Hirshfeld_moment_muB": 0.0}}, {"form": "in place of Al, on the plane (the roomiest site)", "such_places_per_nm2": 3.53, "r²SCAN": {"site_without_the_guest": {"neighbours": "8 Ir at a mean 2.72 Å and 6 Al at a mean 3.11 Å", "Voronoi_volume_A3": 15.9}, "guest_off_that_site_A": 0.55, "guest_to_neighbours_A": {"Al": [2.53, 2.53, 2.97, 2.97], "Ir": [2.64, 2.64, 2.64, 2.65, 3.09, 3.09, 3.09, 3.09]}, "guest_Voronoi_volume_A3": 15.9, "largest_move_of_the_host_A": 0.1, "guest_Bader_charge_e": -0.11, "guest_Hirshfeld_moment_muB": 0.53, "segregation_energy_eV": 0.21}}, {"form": "in place of Al, 2.0 Å from the plane", "such_places_per_nm2": 7.06, "r²SCAN": {"site_without_the_guest": {"neighbours": "8 Ir at a mean 2.65 Å and 5 Al at a mean 3.02 Å", "Voronoi_volume_A3": 14.6}, "guest_to_neighbours_A": {"Ir": [2.56, 2.56, 2.66, 2.66, 2.7, 2.7, 2.77, 2.77], "Al": [2.75, 2.94, 2.94, 3.1, 3.21]}, "guest_Voronoi_volume_A3": 14.6, "largest_move_of_the_host_A": 0.11, "guest_Bader_charge_e": 0.3, "guest_Hirshfeld_moment_muB": 0.85, "segregation_energy_eV": 0.42}}, {"form": "in place of Al, 3.1 Å from the plane (the tightest site)", "such_places_per_nm2": 7.06, "r²SCAN": {"site_without_the_guest": {"neighbours": "8 Ir at a mean 2.58 Å and 6 Al at a mean 3.03 Å", "Voronoi_volume_A3": 13.4}, "guest_to_neighbours_A": {"Ir": [2.5, 2.5, 2.59, 2.59, 2.61, 2.61, 2.62, 2.62], "Al": [2.89, 2.94, 2.98, 2.98, 3.04, 3.25]}, "guest_Voronoi_volume_A3": 13.3, "largest_move_of_the_host_A": 0.04, "guest_Bader_charge_e": 0.36, "guest_Hirshfeld_moment_muB": 0.93, "segregation_energy_eV": 0.59}}], "lowest_form": {"segregation_energy_eV": {"r²SCAN": -0.28, "PBEsol": -0.28, "RPBE": -0.25}, "agreement": "The methods agree on the sign. In r²SCAN, PBEsol and RPBE the boundary binds the guest. They span 0.03 eV, or 11% of the largest."}, "cohesion": {"method": "The cell is parted at the weakest cut that was found for the clean boundary (others may be as weak) by 13 Å of vacuum, with a dipole correction, and relaxed. The change in the work of separation is the guest's energy on the faces less that in its lowest form at the boundary (Rice and Wang's measure), so a positive one strengthens it and a negative one embrittles it. This is ideal brittle parting, with no plasticity, and it matters only as far as the guest gathers there. r²SCAN relaxed 4 of the potential's forms on the faces.", "lab_check": "Too few measurements could be compared to pass or fail our changes to cohesion in conducting compounds. r²SCAN had the right sign for 0 of 2 guests that mechanical tests find to strengthen NiAl's boundaries, or for 2 of 2 with the guest left where the cut finds it. No other compound was checked.", "with_the_guest_in_its_lowest_form_on_or_just_under_either_face": {"form": "in place of Al, in the outermost plane of a face that ends in Al", "r²SCAN": {"site_without_the_guest": {"neighbours": "4 Ir at a mean 2.51 Å and 3 Al at a mean 2.91 Å"}, "guest_to_neighbours_A": {"Ir": [2.54, 2.54, 2.57, 2.57], "Al": [2.8, 2.9, 2.91]}, "largest_move_of_the_host_A": 0.09, "guest_Bader_charge_e": 0.22, "guest_Hirshfeld_moment_muB": 1.12, "change_in_work_function_eV": 0.14, "segregation_energy_eV": 0.69}, "PBEsol": {"guest_Hirshfeld_moment_muB": 0.56}, "RPBE": {"guest_Hirshfeld_moment_muB": 0.73}, "change_in_work_of_separation_eV_per_guest": {"r²SCAN": 0.97, "PBEsol": 1.19, "RPBE": 0.87}, "at_this_coverage": {"r²SCAN": {"J_m2": 0.18, "percent_of_the_clean_work": 5.0}}, "agreement": "The methods agree on the sign. In r²SCAN, PBEsol and RPBE it raises the work of separation of the boundary. They span 0.32 eV, or 27% of the largest."}, "with_the_guest_left_where_that_cut_finds_it": "the same form"}, "structure": {"about": "The lowest form at the boundary, relaxed in r²SCAN, in Å, from the guest outwards. The boundary is normal to z.", "cell": [[8.981, 0.0, 0.0], [0.0, 9.467, 0.0], [0.0, 0.0, 25.613]], "atoms": "Ni 0.00 0.00 0.00; Al 0.00 0.01 2.30; Ir -1.49 -1.91 -0.93; Ir 1.49 -1.91 -0.93; Ir 1.48 0.97 -1.93; Ir -1.48 0.97 -1.94; Ir -1.51 1.89 1.19; Ir 1.51 1.89 1.19; Al 0.00 2.80 -0.78; Al -2.91 0.04 -0.13; Al 2.92 0.04 -0.13; Al 0.00 -0.97 -2.79; Al 0.00 -2.74 1.14; Al -2.99 0.03 2.45; Al 2.99 0.03 2.45; Ir -1.50 -1.89 3.24; Ir 1.50 -1.89 3.24; Al -2.99 2.86 -0.80; Al 2.99 2.86 -0.80; Al 2.99 -0.98 -2.81; Al -2.99 -0.98 -2.81; Al 0.00 2.87 3.13; Al -2.98 -2.81 1.15; Al 2.98 -2.81 1.15; Al 0.00 1.89 -3.82; Al 0.00 -3.81 -1.92; Ir -1.48 0.97 4.22; Ir 1.48 0.97 4.22; Ir 1.49 -4.69 -0.13; Ir -1.49 -4.69 -0.13; Ir -4.49 -1.88 -0.91; Ir -4.49 0.97 -1.88; Ir -4.49 1.78 1.16; Ir -1.49 3.75 -2.89; Ir 1.49 3.76 -2.89; Ir 1.50 -0.04 -4.74; Ir -1.50 -0.04 -4.74; Ir 1.50 -2.86 -3.83; Ir -1.50 -2.86 -3.83; Al 2.99 1.88 -3.79; Al -2.99 1.88 -3.79; Al -2.99 2.87 3.12; Al 2.99 2.87 3.12; Al -2.99 -3.79 -1.91; Al 2.99 -3.79 -1.91; Al 0.00 -0.98 5.13; Ir 1.50 -4.67 2.44; Ir -1.50 -4.67 2.44; Al 0.00 -3.79 4.23; Ir -4.49 -1.88 3.25; Al -2.99 -0.98 5.14; Al 2.99 -0.98 5.14; Al 0.00 -1.93 -5.72; Ir -4.49 0.98 4.23; Al 0.00 1.88 6.13; Al -2.99 -3.80 4.24; Al 2.99 -3.80 4.24; Ir -4.49 -4.67 -0.12; Ir -4.49 -0.03 -4.72; Ir -4.49 3.75 -2.88; Ir 1.50 2.78 -5.74; Ir -1.50 2.78 -5.74; Ir 4.49 -2.87 -3.82; Ir -1.49 3.75 5.21; Ir 1.50 3.75 5.21; Al 0.00 4.69 -4.75; Al 0.00 0.87 -6.65; Al 2.99 -1.93 -5.72; Al -2.99 -1.93 -5.72; Ir -4.49 -4.66 2.44; Ir -1.49 -2.87 6.15; Ir 1.50 -2.87 6.15; Al -2.99 1.88 6.13; Al 2.99 1.88 6.13; Ir 1.49 -0.03 7.05; Ir -1.50 -0.03 7.05; Al 2.99 4.68 -4.74; Al -2.99 4.68 -4.74; Al 2.99 0.87 -6.65; Al -2.99 0.87 -6.65; Ir 4.49 2.78 -5.73; Ir 1.50 -1.00 -7.59; Ir -1.50 -1.00 -7.59; Ir 1.50 -3.85 -6.64; Ir -1.50 -3.85 -6.65; Ir -4.49 3.75 5.20; Ir -4.49 -2.87 6.15; Al 0.00 -1.93 8.04; Ir 4.49 -0.03 7.05; Al 0.00 4.68 7.07; Al 0.00 3.74 -7.64; Ir 1.50 2.78 8.06; Ir -1.50 2.78 8.06; Al 2.99 -1.93 8.04; Al -2.99 -1.93 8.04; Ir 1.50 1.77 -8.56; Ir -1.50 1.77 -8.56; Ir 4.49 -1.00 -7.59; Ir 4.49 -3.85 -6.64; Al 2.99 4.69 7.07; Al -2.99 4.69 7.07; Al 3.00 3.73 -7.64; Al 0.00 0.87 8.97; Al -3.00 3.73 -7.64; Al 0.00 -2.91 -8.55; Al 2.99 0.87 8.97; Al -2.99 0.87 8.97; Al 2.99 -2.91 -8.55; Al -2.99 -2.91 -8.55; Ir 4.49 2.78 8.05; Al 0.00 -0.12 -9.69; Ir 4.49 1.77 -8.56; Ir 1.50 -3.85 8.97; Ir -1.50 -3.85 8.97; Ir 1.50 -1.00 9.91; Ir -1.50 -1.00 9.91; Al 2.99 -0.12 -9.69; Al -2.99 -0.12 -9.69; Al 0.00 3.73 9.97; Ir 1.50 -2.05 -10.35; Ir -1.50 -2.05 -10.35; Al 0.00 2.73 -10.35; Ir 1.50 4.64 -9.55; Ir -1.50 4.64 -9.55; Ir 4.49 -3.85 8.97; Ir 4.49 -1.00 9.91; Al 2.99 3.73 9.97; Al -3.00 3.73 9.97; Al 2.99 2.73 -10.35; Al -2.99 2.73 -10.35; Ir 1.50 1.77 10.88; Ir -1.50 1.77 10.88; Al 0.00 -2.91 10.88; Ir 4.49 -2.05 -10.35; Ir 4.49 4.64 -9.55; Al 2.99 -2.91 10.88; Al -2.99 -2.91 10.88; Ir 1.50 0.99 -11.64; Ir -1.50 0.99 -11.64; Ir 4.49 1.77 10.88; Al 0.00 -0.12 12.01; Al 0.00 -3.91 -11.64; Al 2.99 -0.12 12.01; Al -2.99 -0.12 12.01; Ir 4.49 0.99 -11.64; Al 2.99 -3.91 -11.64; Al -2.99 -3.91 -11.64; Ir 1.50 4.64 11.87; Ir -1.50 4.64 11.87; Ir 1.50 -2.05 12.68; Ir -1.50 -2.05 12.68; Al 0.00 2.73 12.67; Al 2.99 2.73 12.67; Al -2.99 2.73 12.67; Ir 4.49 4.64 11.87; Ir 4.49 -2.05 12.68"}, "run_times": ["relaxations with the learned potential PET-MAD, which propose the guest's sites, 3 runs (128 to 156 atoms): 44 to 94 s each on 16 vCPUs (AMD EPYC).", "r²SCAN relaxation, 4 runs (128 to 156 atoms): 139 to 579 s each on 8 vCPUs (AMD EPYC).", "r²SCAN single point, with a search for lower electronic states, in the DFT code, 3 runs (128 to 156 atoms): 34 to 68 s each on one H200.", "r²SCAN single point, with a search for lower electronic states, in the DFT code (128 atoms): 891 s on 16 vCPUs (Intel Xeon).", "PBEsol stresses of the perfect crystal, for its lattice, in the DFT code (2 atoms): 8 s on 16 vCPUs (AMD EPYC).", "PBEsol single point, with a search for lower electronic states, in the DFT code, 2 runs (128 atoms): 130 to 186 s each on 16 vCPUs (AMD EPYC).", "RPBE stresses of the perfect crystal, for its lattice, in the DFT code (2 atoms): 8 s on 16 vCPUs (AMD EPYC).", "RPBE single point, with a search for lower electronic states, in the DFT code, 2 runs (128 atoms): 102 to 355 s each on 16 vCPUs (AMD EPYC, Intel Xeon 6975P-C).", "r²SCAN relaxation, 8 runs (156 atoms): 204 to 1,504 s each on 16 vCPUs (AMD EPYC, Intel Xeon, Intel Xeon 6975P-C).", "r²SCAN single point, with a search for lower electronic states, in the DFT code, 6 runs (156 atoms): 39 to 96 s each on one H100.", "PBEsol single point, with a search for lower electronic states, in the DFT code, 2 runs (156 atoms): 24 to 38 s each on one H100.", "PBEsol single point, with a search for lower electronic states, in the DFT code, 2 runs (156 atoms): 19 to 29 s each on one H200.", "RPBE single point, with a search for lower electronic states, in the DFT code, 2 runs (156 atoms): 29 to 36 s each on one H100.", "RPBE single point, with a search for lower electronic states, in the DFT code, 2 runs (156 atoms): 17 to 27 s each on one H200.", "r²SCAN relaxation, 3 runs (156 atoms): 14 to 33 s each on one H100."]}